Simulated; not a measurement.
{"what": "The least recoil energy that knocks O off a surface, as in sputtering and in the ion step of plasma atomic layer etching", "surface": "fluorinated MgO(111), with 13.1 bridging F per nm²", "kick": "It's given to the O atom, along the outward normal.", "series": "Other records change the material, its ending, the modifier, its coverage, the kicked atoms or the angle.", "method": "Born–Oppenheimer molecular dynamics in plane-wave PAW DFT, with r²SCAN in VASP, a cutoff of 400 eV and no dipole correction. It has Γ alone, Gaussian smearing of 0.08 eV, whose free energy it follows, and the PAW files F, Mg and O.", "search": "The kicked atoms are given one common velocity, and the rest start still, at 0 K. Velocity Verlet moves them on VASP's forces, with no thermostat and a time step that keeps each move under about 0.1 Å. As bonds stretch, the electrons are solved again from spin-polarised starts, and a lower state is taken. A trial near the threshold then goes back to about where that state became the lower. The energy that it still gains is added to the outward motion of the kicked atoms and their ligands. A trial ends once the leading atom has turned back, or has come clear, with whatever it carries, by 2.5 Å more than the covalent radii's sum and at least 4 Å, or by 0.8 Å less once it's over the whole slab and pulled by under 0.2 eV/Å. One that does neither in 1.6 ps or 700 steps, or that nears the slab's next image, counts as not leaving. One that is clear counts as leaving if it has energy to spare. That is its kinetic energy along the normal, less the binding that remains and the numerical drift of the total energy, of which a hot molecule, or one with atoms that weren't kicked, is charged only its rise's share. The binding comes from the slab and the fragment calculated apart, each neutral and as it stands. Kicks are tried until one that takes it off and one that doesn't lie within 6%. That assumes that a stronger kick never does less, which can fail where the atom runs into others or can take them with it. Where that seemed likely, a weaker kick was tried too.", "limits": "This is one site and one direction, and counts only the first flight. What leaves is taken to be neutral, and the electrons stay in their lowest state that was found. Their total spin is free to change, which a real flight may be too quick for, and would then cost more. There are no vibrations, which would spread the threshold, and no spin–orbit coupling, which would lower it for a heavy open-shell atom. It isn't the ion energy at which sputtering begins, since an ion passes on only part of its energy, and that has to be turned outwards.", "check_against_measurements": "Three thresholds in r²SCAN were checked against electron-beam damage. A threshold's largest part is the energy to free an atom, which was checked by 24 elements' cohesive energies, without zero-point or spin–orbit terms. In r²SCAN those are a mean of 0.36 eV (6%) off, and the differences between elements 0.51 eV (25%), of which 94% have the right sign. The three thresholds meet the marks that were set beforehand, and those differences miss theirs, of 20%. Neither check has a surface of this sort, so it's unchecked.", "slab": "Mg₃₆F₂₄O₂₄, over 91 Å². The slab was cut from the bulk crystal, with 3 layers of Mg, of which the lowest is held. Its outer plane is of F. Its back has the same ending, which is held too. Its lattice is r²SCAN+rVV10's, from our DFT code. Its free atoms were relaxed in r²SCAN in VASP, to a largest force of 0.03 eV/Å.", "threshold_in_r²SCAN": {"eV": 22.3, "between_eV": [21.71, 22.9], "found": "as the middle of those two kicks, to within 2.7%", "the_O_leaves_just_above_it_as": "O", "ratio_to_the_frozen_removal_energy": 2.18}, "the_kicked_atoms": {"about": "In r²SCAN, before the kick. Bonds are judged by distance, up to 1.25 times the covalent radii's sum, but none is counted between a compound's cations, and only one for an H on a non-metal. Bader's charges scatter by about 0.1 e between like atoms.", "kicked_mass_Da": 16.0, "depth_of_the_O_under_the_highest_atom_Å": 2.18, "bonds_to_the_rest_Å": {"O–Mg": [2.1, 2.1, 2.1, 2.1, 2.1, 2.1]}, "in_the_way": "Going straight, a kicked O would pass 1.71 Å from Mg 60. They're 2.10 Å apart at rest, and their covalent radii sum to 2.07. So it probably has to squeeze past, and the threshold may not be a measure of its bonds alone.", "Bader_charges_e": {"the_kicked_O": -1.66, "mean_of_the_atoms_that_hold_it": {"Mg": 1.67}}, "the_slab's_gap_on_these_k_points_eV": 6.27}, "frozen_removal_energy": {"about": "The energy to take the kicked atoms far away with every atom frozen, theirs and the slab's, as single points on the r²SCAN structure. The slab and the free atoms are each neutral, and each the lowest that a few starting spins led to. The other methods start from r²SCAN's electronic states, and only rVV10 has long-range dispersion. Nothing relaxes, so it's more than a desorption energy.", "eV": {"r²SCAN": 10.26, "r²SCAN+rVV10": 10.36, "PBEsol": 10.17, "RPBE": 9.21, "HSE06": 9.69}, "the_methods": "agree that it costs energy", "spread_eV": 1.15, "spread_%_of_r²SCAN's": 11.2, "moments_in_r²SCAN_μB": {"free O": 2, "the slab that is left": 0.0}}, "trials_in_r²SCAN": [{"kick_eV": 14.66, "outcome": "the O turned back", "after_fs": 42, "steps_calculated": 29, "highest_rise_Å": 1.88, "drift_of_the_total_energy_%_of_the_kick": 0.4}, {"kick_eV": 18.32, "outcome": "the O turned back", "after_fs": 48, "steps_calculated": 35, "highest_rise_Å": 2.42, "gained_by_changes_of_spin_state_eV": 0.01, "drift_of_the_total_energy_%_of_the_kick": 0.7}, {"kick_eV": 21.71, "outcome": "the O turned back", "after_fs": 142, "steps_calculated": 97, "highest_rise_Å": 6.09, "gained_by_changes_of_spin_state_eV": 0.19, "drift_of_the_total_energy_%_of_the_kick": 1.5}, {"kick_eV": 22.9, "outcome": "O leaves", "after_fs": 90, "steps_calculated": 82, "highest_rise_Å": 7.09, "kinetic_energy_along_the_normal_eV": 2.59, "binding_that_remains_eV": 0.53, "spare_eV": 1.96, "drift_of_the_total_energy_%_of_the_kick": 0.4}], "least_energy_of_a_particle_that_could_give_the_kick": {"about": "By the kinematics of one elastic head-on collision, from the r²SCAN threshold. They hold only for one direct hit from behind the atom, as by an electron that has crossed a thin foil, and aren't thresholds for a plasma's ions.", "an_ion_eV": {"He": 34.8, "Ne": 22.6, "Ar": 27.3, "Kr": 41.4, "Xe": 57.6}, "an_electron_keV": 143.0}, "tests_of_the_method": {"The frozen removal energy in r²SCAN on a shifted 2×2 mesh": {"eV": 10.36, "difference_eV": 0.1, "difference_%": 1.0}}, "structure": {"about": "In Å, with atoms counted from 0.", "cell": [[10.276, 0.0, 0.0], [-5.138, 8.899, 0.0], [0.0, 0.0, 20.8]], "symbols": ["F", "F", "F", "F", "F", "F", "F", "F", "F", "F", "F", "F", "Mg", "Mg", "Mg", "Mg", "Mg", "Mg", "Mg", "Mg", "Mg", "Mg", "Mg", "Mg", "O", "O", "O", "O", "O", "O", "O", "O", "O", "O", "O", "O", "Mg", "Mg", "Mg", "Mg", "Mg", "Mg", "Mg", "Mg", "Mg", "Mg", "Mg", "Mg", "O", "O", "O", "O", "O", "O", "O", "O", "O", "O", "O", "O", "Mg", "Mg", "Mg", "Mg", "Mg", "Mg", "Mg", "Mg", "Mg", "Mg", "Mg", "Mg", "F", "F", "F", "F", "F", "F", "F", "F", "F", "F", "F", "F"], "positions": [[3.424, 0.003, 2.0], [5.992, 1.486, 2.0], [-1.715, 2.969, 2.0], [0.855, 1.486, 2.0], [3.424, 5.936, 2.0], [8.561, 0.003, 2.0], [-4.283, 7.419, 2.0], [-1.714, 5.936, 2.0], [5.992, 4.452, 2.0], [0.854, 7.419, 2.0], [3.424, 2.969, 2.0], [0.854, 4.452, 2.0], [-0.002, 0.003, 2.96], [7.705, 1.486, 2.961], [2.567, 1.486, 2.961], [5.136, 0.003, 2.961], [-0.002, 5.936, 2.961], [-2.571, 4.452, 2.961], [2.567, 7.419, 2.961], [5.136, 2.969, 2.961], [2.567, 4.452, 2.961], [-0.002, 2.969, 2.961], [-2.57, 7.419, 2.961], [5.136, 5.936, 2.961], [-0.858, 1.486, 4.177], [1.711, 5.936, 4.176], [6.849, 0.003, 4.177], [4.28, 7.419, 4.176], [-0.858, 4.452, 4.177], [-0.858, 7.419, 4.177], [1.711, 0.003, 4.177], [4.28, 1.486, 4.176], [-3.427, 5.936, 4.176], [6.849, 2.969, 4.177], [4.28, 4.452, 4.177], [1.711, 2.969, 4.176], [0.854, 4.452, 5.388], [0.854, 1.486, 5.388], [3.423, 5.936, 5.388], [8.561, 0.003, 5.388], [-1.715, 2.969, 5.388], [-4.284, 7.419, 5.388], [5.992, 4.452, 5.388], [5.992, 1.486, 5.388], [0.854, 7.419, 5.388], [3.423, 2.969, 5.388], [3.423, 0.003, 5.388], [-1.715, 5.936, 5.388], [5.136, 2.969, 6.6], [5.136, 5.936, 6.599], [2.567, 1.486, 6.599], [-0.002, 0.003, 6.599], [2.567, 4.453, 6.599], [-0.002, 2.969, 6.599], [-2.571, 7.419, 6.6], [7.705, 1.486, 6.6], [-0.002, 5.936, 6.6], [2.567, 7.419, 6.599], [5.136, 0.003, 6.6], [-2.571, 4.453, 6.6], [6.848, 2.969, 7.815], [1.71, 2.97, 7.815], [1.71, 0.003, 7.815], [4.279, 7.419, 7.815], [-0.858, 7.419, 7.815], [4.279, 1.486, 7.815], [1.71, 5.936, 7.815], [-0.858, 4.453, 7.815], [6.848, 0.003, 7.816], [-0.858, 1.486, 7.815], [4.279, 4.453, 7.815], [-3.428, 5.936, 7.816], [0.854, 1.486, 8.776], [8.561, 0.003, 8.776], [3.423, 2.97, 8.775], [0.854, 7.419, 8.776], [5.992, 1.486, 8.776], [-1.714, 2.969, 8.776], [3.423, 0.003, 8.776], [5.992, 4.453, 8.776], [-1.715, 5.936, 8.776], [-4.284, 7.419, 8.776], [0.854, 4.453, 8.776], [3.423, 5.936, 8.775]], "held_atoms": [0, 1, 2, 3, 4, 5, 6, 7, 8, 9, 10, 11, 12, 13, 14, 15, 16, 17, 18, 19, 20, 21, 22, 23], "kicked_atoms": [48], "direction_of_the_kick": [0, 0, 1], "moves_of_over_0.2_Å_by_the_end_of_the_trial_at_22.9_eV": {"O 48": [0.81, 0.94, 7.09], "Mg 60": [-0.07, -0.02, 1.43], "Mg 61": [0.02, -0.03, 0.21], "Mg 65": [-0.02, -0.01, 1.16], "Mg 66": [0.05, -0.13, -0.16], "Mg 68": [-0.04, 0.0, 0.2], "Mg 69": [-0.15, -0.02, -0.16], "Mg 70": [0.0, -0.06, 1.36], "F 74": [-0.14, -0.08, 0.46], "F 76": [-0.01, -0.17, 0.46], "F 79": [0.06, 0.14, 0.47]}}, "run_times": ["r²SCAN relaxation in VASP (84 atoms): 265 s on 16 vCPUs (AMD EPYC).", "single point in VASP (r²SCAN), 5 runs (83 to 84 atoms): 77 to 772 s each on 16 vCPUs (AMD EPYC, Intel Xeon).", "single points of a free atom or molecule in VASP, in several spin states (r²SCAN) (1 atoms): 37 s on 16 vCPUs (AMD EPYC).", "a leg of a r²SCAN trajectory in VASP, 11 runs (84 atoms): 1,545 to 4,958 s each on 16 vCPUs (AMD EPYC, Intel Xeon).", "single points in VASP (r²SCAN, r²SCAN+rVV10, PBEsol, RPBE), 2 runs (83 to 84 atoms): 116 to 128 s each on 16 vCPUs (AMD EPYC, Intel Xeon).", "single points of a free atom or molecule in VASP, in several spin states (r²SCAN, r²SCAN+rVV10, PBEsol, RPBE) (1 atoms): 45 s on 16 vCPUs (AMD EPYC).", "r²SCAN single point in VASP, with Bader's charges by critic2 (84 atoms): 82 s on 16 vCPUs (AMD EPYC).", "single points in VASP (r²SCAN, HSE06), 2 runs (83 to 84 atoms): 252 to 253 s each on 16 vCPUs (AMD EPYC).", "single points of a free atom or molecule in VASP, in several spin states (r²SCAN, HSE06) (1 atoms): 55 s on 16 vCPUs (AMD EPYC)."]}